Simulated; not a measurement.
{"formula": "TiRh3", "space_group": "Pm-3m", "property": "sound speeds, the Debye temperature, and rough estimates of the thermal conductivity", "method": {"name": "Christoffel's equation for sound, starting from the crystal as relaxed in vdW-DF3-opt2", "program": "VASP 6.6.1", "run_in": "vdW-DF3-opt2", "by_quantity": ["Debye temperature, longitudinal speed of sound, transverse speed of sound: vdW-DF3-opt2, from the elastic constants"], "in_general": "The elastic constants, from strained cells in the ground state's own method, give the speeds and the Debye temperature. Cahill's model gives the conductivity of a glass, and Slack's formula a rough one for the crystal, with no scattering calculated and the anharmonicity guessed from Poisson's ratio. In our test on 51 measured crystals, with r²SCAN's elastic constants, Slack's was typically off by a factor of 2.6, either way. The ground state's own program gives the stresses. Our own scripts fit the elastic constants to them, and apply the published formulas."}, "structure": {"cell": {"a": 3.822}, "sites": [["Ti", "1a", 0, 0, 0], ["Rh", "3c", 0, 0.5, 0.5]], "relaxed_in": "vdW-DF3-opt2", "starting_structure": "a measured one from the Crystallography Open Database"}, "values": {"longitudinal_sound_speed_of_a_polycrystal_in_km/s": 6.36, "shear_sound_speed_of_a_polycrystal_in_km/s": 3.59, "Debye_mean_of_the_sound_speeds_in_km/s": 3.96, "highest_sound_speed_in_any_direction_in_km/s": 6.76, "lowest_sound_speed_in_any_direction_in_km/s": 2.94, "acoustic_impedance_of_a_polycrystal_in_MRayl": 67.5, "Debye_temperature_from_the_elastic_constants_in_K": 489, "least_lattice_thermal_conductivity_at_300_K_by_Cahill's_model_in_W/(m_K)": 1.1, "lattice_thermal_conductivity_at_300_K_by_Slack's_formula_in_W/(m_K)": null}, "notes_on_the_results": {"notes": ["Sound, from the elastic constants by VASP's vdW-DF3-opt2: in a polycrystal 6.36 km/s lengthwise and 3.59 in shear, from a bulk modulus of 247 GPa, a shear modulus of 136 GPa and a density of 10.61 g/cm³. Its acoustic impedance is 67.5 MRayl.", "The three waves' speeds in km/s are 5.90, 4.10 and 4.10 along a. Over all directions they range from 2.94 to 6.76.", "Debye temperature: 489 K, from a mean speed of 3.96 km/s, which is over the single crystal's directions and weights the slowest waves most.", "Cahill's model gives 1.10 W/(m K) at 300 K for the conductivity that its lattice would have as a glass, which is roughly the least that it could have.", "In vdW-DF3-opt2 it is a metal, whose electrons carry and scatter heat, so Slack's estimate is left out."]}, "run_times": {"this_calculation": ["The learned potential PET-OMat, finite-difference Hessian to precondition DFT's relaxation, 2 runs (4 atoms): 1 s each on 4 vCPUs (Intel Xeon).", "VASP, vdW-DF3-opt2 relaxation in a fixed cell for the elastic constants, 2 runs (4 atoms, 19×19×19 k-mesh, 1 step): 5.0 to 5.4 min each on 16 vCPUs.", "Together these used 2.8 vCPU-hours."]}}